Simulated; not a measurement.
{"formula": "Sc6Co2Rh", "space_group": "Immm", "property": "altermagnetism and spin splitting", "method": {"name": "r²SCAN", "program": "dft", "known_error": "Its classing of a given order agreed with a second analysis for all 137 antiferromagnets in our tests, so it is as sure as the calculated order and structure."}, "notes": ["The remaining notes are on the crystal's structure and ground state.", "r²SCAN puts the magnetic metals Cr, Fe and Co too low in energy beside many of their compounds, so one that has been made can seem unstable, most of all where that element is among its competing phases.", "r²SCAN can give a metal moments that are too large, or that the real one lacks, and can choose the wrong order."], "structure": {"cell": {"a": 8.623, "b": 8.91, "c": 8.791}, "sites": [["Sc", "8l", 0, 0.1938, 0.1738], ["Sc", "8m", 0.308, 0, 0.2587], ["Sc", "8n", 0.3204, 0.2604, 0], ["Co", "4e", 0.1535, 0, 0], ["Co", "4i", 0, 0, 0.3803], ["Rh", "2b", 0, 0.5, 0.5], ["Rh", "2d", 0.5, 0, 0.5]], "relaxed_in": "r²SCAN", "starting_structure": "a calculated one from the Alexandria database"}, "values": {"is_altermagnet": false, "largest_spin_moment_within_a_sphere_μB": 0.71}, "ground_state": {"method": "r²SCAN", "program": "dft", "energy_above_hull_meV_per_atom": 41, "magnetic_order": "antiferromagnetic"}, "notes_on_the_results": {"notes": ["In the calculated order, spins are parallel out to 3.60 Å, and opposed in all of the Co1–Co2 pairs at 5.47 Å and in none at 5.61 Å. An element's sites are numbered as they come in the structure. The real crystal's pattern can be another.", "It isn't an altermagnet, since a translation takes one spin's atoms to the other's, which makes the two spins' bands the same at every k-point. None of the orders that were searched is one."]}}